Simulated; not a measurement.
{"formula": "Ag5Au2Sn", "space_group": "Pbam", "property": "Bader charges", "method": {"name": "r²SCAN, with Bader's analysis of the density", "program": "our DFT code", "known_error": "In our tests on over 100 crystals, our DFT code's and VASP's mean charges of an element differed by 0.01 e in the median, and by about 0.3 e at most, in perchlorates, where our DFT code's match a calculation with all the electrons."}, "notes": ["A Bader charge is not an oxidation state: in a salt it's usually smaller, and in an alloy it also counts how the atoms share the space.", "Our own script averages the atoms' charges, and gives any maximum of the density on a bond between two like atoms of a non-metal or metalloid to those atoms.", "Electrons between the atoms, as in an electride, count as an atom's unless the density has a maximum there.", "The values leave out spin–orbit coupling."], "values": {"mean_charges_e": {"Ag": 0.08, "Au": -0.47, "Sn": 0.54}, "mean_basin_volumes_Å3": {"Ag": 16.9, "Au": 20.6, "Sn": 18.7}}, "structure": {"cell": {"a": 5.873, "b": 11.807, "c": 4.162}, "sites": [["Ag", "2a", 0, 0, 0], ["Ag", "4g", 0.0207, 0.2491, 0], ["Ag", "4h", 0.2299, 0.8702, 0.5], ["Au", "4h", 0.2397, 0.6249, 0.5], ["Sn", "2c", 0, 0.5, 0]], "relaxed_in": "r²SCAN", "starting_structure": "a calculated one from the Alexandria database"}, "ground_state": {"method": "r²SCAN", "program": "our DFT code", "energy_above_hull_meV_per_atom": 26, "magnetic_order": "none"}, "run_times": {"this_property": ["Our DFT code, r²SCAN single point with Bader charges (16 atoms, 288 k-points): 34 s on 16 vCPUs (Intel Xeon)."]}}